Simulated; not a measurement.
{"formula": "LaCuW2O8", "space_group": "P-1", "property": "band gap", "method": {"name": "HSE06, without phonons or spin–orbit coupling, but for the values that name the coupling", "program": "dft", "known_error": "In our tests on 25 oxides of early transition metals to which it gave 2 to 4 eV, HSE06 missed the measured gap, mostly an edge of absorption, by 0.4 eV on average, and was usually too wide."}, "notes": ["HSE06's band edges were sought on its k-mesh, at points where the ground state's bands lie at or near their edges, and where its own levels pointed to a narrower gap. So a place that symmetry doesn't fix is usually taken from those bands, and is only rough.", "The change that spin–orbit coupling makes to the gap is from HSE06 made self-consistent with it.", "Coordinates of k are in the reciprocal axes of the conventional cell.", "The remaining notes are on the crystal's structure and ground state.", "r²SCAN binds monovalent Cu in oxides too weakly against divalent Cu and the metal, by about 0.1 eV for each Cu atom in our test against measurement. So it makes Cu₂O unstable against CuO and Cu, though the real one is stable."], "structure": {"cell": {"a": 7.235, "b": 7.453, "c": 7.653, "alpha": 115.33, "beta": 115.44, "gamma": 90.98}, "sites": [["La", "2i", 0.1797, 0.2823, 0.4537], ["Cu", "2i", 0.2252, 0.6914, -0.0341], ["W", "2i", 0.2703, 0.2999, 0.0312], ["W", "2i", 0.3565, 0.9002, 0.7074], ["O", "2i", 0.052, 0.3092, 0.0883], ["O", "2i", 0.1495, 0.9962, 0.8041], ["O", "2i", 0.1802, 0.6476, 0.5567], ["O", "2i", 0.1987, 0.371, 0.8189], ["O", "2i", 0.2942, 0.9856, 0.5136], ["O", "2i", 0.3883, 0.1683, 0.2531], ["O", "2i", 0.4611, 0.5292, 0.2636], ["O", "2i", 0.4814, 0.8261, 0.0116]], "relaxed_in": "r²SCAN", "starting_structure": "a measured one from the Crystallography Open Database"}, "values": {"band_gap_eV": 2.7, "gap_type": "indirect", "valence_top_at": "zone-boundary point k = (0, 0.5, 0)", "conduction_bottom_at": "near k = (0.3, −0.2, 0.23)", "least_direct_gap_eV": 2.73, "least_direct_gap_at": "zone-boundary point k = (0, 0.5, −0.5)", "band_gap_with_spin_orbit_eV": 2.65, "gap_type_with_spin_orbit": "indirect, but nearly direct", "least_direct_gap_with_spin_orbit_eV": 2.68}, "ground_state": {"method": "r²SCAN", "program": "dft", "energy_above_hull_meV_per_atom": 13, "band_gap_eV": 1.5, "band_gap_with_spin_orbit_eV": 1.45, "magnetic_order": "none"}, "run_times": {"this_property": ["HSE06 single point with band energies, 2 runs (24 atoms): 27 s (12 k-points, bands at 2 k-points) and 49 s (36 k-points, bands at 3 k-points) on 16 vCPUs (AMD EPYC).", "HSE06+SOC single point with band energies (24 atoms, 12 k-points, bands at 2 k-points): 1.9 min on 32 vCPUs (AMD EPYC).", "Together these used 80 vCPU-minutes."]}}